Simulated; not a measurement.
{"title": "H₂(g) + Cl* → H* + HCl(g), at a surface Al atom on AlN(10-10)", "sort": "exchange with a surface group", "process": "epitaxy on AlN from the vapour, or its doping, pretreatment or contamination", "equation": "H₂(g) + Cl* → H* + HCl(g)", "surface": "AlN(10-10): the unreconstructed m-plane. It is clean but for the reacting site. The site is two bonded surface atoms (Al and N), of which the first bears Cl and the second H. The step takes place at the first of those two atoms. In the equation, * marks a group on the surface.", "molecules": ["hydrogen"], "series": [{"series": "exchange with a surface group, as the reaction changes (crystal: AlN; face: (10-10); cover of the other sites: none; other atom's group: H; at a surface Al atom)", "what_changes": "the reaction", "here": "H₂(g) + Cl* → H* + HCl(g)"}, {"series": "exchange with a surface group, as the crystal changes (reaction: H₂(g) + Cl* → H* + HCl(g); face: (10-10); cover of the other sites: none; other atom's group: H)", "what_changes": "the crystal", "here": "AlN, at a surface Al atom"}, {"series": "exchange with a surface group, as the face changes (reaction: H₂(g) + Cl* → H* + HCl(g); crystal: AlN; cover of the other sites: none; other atom's group: H; at a surface Al atom)", "what_changes": "the face", "here": "(10-10)"}], "method": {"slab": "The slab has 6 atomic layers, and was built at the bulk's r²SCAN+rVV10 lattice constants. Its lowest two layers are held, as is the underside's ending of H. The top's reconstruction and cover were chosen, and weren't tested against others. For this record DFT relaxed all but the 48 held atoms of the slab's 114 (Al₄₈N₄₈H₁₇Cl), in a periodic cell of 12.42 by 9.95 Å at 90° (1.23 nm²) that is 22.5 Å high.", "dft": "Plane-wave PAW DFT in our DFT code, with a cutoff of 510 eV (around which the plane waves fade out), a 2×2 mesh of k-points shifted from Γ by 0.5 and 0.5 of a step, Gaussian smearing of 0.02 eV and a dipole correction. Each gas is one molecule in a box, at the same cutoff. Structures were converged on r²SCAN+rVV10's own forces, to 0.03 eV/Å unless a doubt says otherwise, by our optimiser, in which a learned potential only chooses the next point. Each energy is then a single point with a search for lower electronic states, magnetic ones included. The values in HSE06-D3(BJ), rev-vdW-DF2, RPBE and ωB97M-V are such single points on r²SCAN+rVV10's structures, and not those methods' own minima or saddles. RPBE has no dispersion term, so can put a state that dispersion binds, as it does a large adsorbed molecule, far too high.", "search": "Paths were searched with the potential PET-MAD (PET-MAD-S 1.6, learned from r²SCAN without spin), with D3(BJ) added. From 1 choice of reacting atoms it relaxed 80 poses with the bonds half made, tried to climb from 14 of them to saddles, and drove the bonds from 10 other starts, and found 6 paths, repeats included. One of the lowest paths was then tried in DFT. A lower path, or another reaction altogether, may exist. Any barrier between the gas and the path's start wasn't searched for in DFT.", "zero_point_terms": "They are harmonic, from the vibrations of 8 atoms at and around the reacting bonds, with all the others held. Each is for r²SCAN+rVV10's own states, and needn't suit a method whose value is between others.", "warnings": "The optimiser's points go through the program's interface for dynamics, which can warn of a trajectory's energy whenever the search jumps to an unrelated structure. A real change of electronic state at a given structure shows against its single point, and is then listed as a doubt."}, "known_errors": ["This sort of step hasn't been checked against measurements. Where 17 of our saddles' energies from the gas were set against experiments, mostly for small molecules on silicon and metals, r²SCAN+rVV10 was off by 0.38 eV on average (70% of their mean size), and too low in 16. On the same structures the error was 0.30 eV (55%) in rev-vdW-DF2, 0.28 eV (51%) in RPBE.", "In 94 random steps of this kind, a second search with two to four times the tries found a path more than 0.1 eV lower, or one with no barrier, in 6, where barriers averaged 1.0 eV. Six slower ones hadn't ended, and neither search can find a mechanism that wasn't among its routes.", "On our structures, mostly of non-metals, VASP's single points repeated 133 of r²SCAN+rVV10's barriers to 0.008 eV on average (1% of their mean size), and 159 reaction energies to 0.012 eV (1%). A finer k-mesh moved such values by under 0.01 eV on average (under 1%), and by 0.17 eV at most.", "Energies are electronic ones, extrapolated to no smearing, with no zero-point, thermal or entropy terms and no spin–orbit coupling. They hold for this slab and coverage, and the slab's size wasn't varied for this case."], "doubts": ["Some of these results are doubtful; see the notes after them."], "reacting_bonds": {"site_and_mechanism": "the molecule's H atom bonds to the surface group's Cl atom, and the rest of the molecule stays on the surface", "bonds_to_form": ["H116–Cl114"], "bonds_to_break": ["H115–H116"], "pairs_that_the_search_drew_together": ["H115–Al2"], "bonds_free_to_break_or_stay": ["Al2–Cl114"]}, "outcome": "No saddle was found. The atoms were dragged into the product's bonding, and fell out of it when they were let go. So as far as it was followed, the step needs only the rise to the products apart. The rest of the way to the gas wasn't calculated.", "values": [{"quantity": "rise with no saddle", "definition": "The energy of the products apart less that of the adsorbed complex. r²SCAN+rVV10 found no saddle on the way. The other methods didn't test for one.", "eV": {"r²SCAN+rVV10": 2.77, "HSE06-D3(BJ)": 2.79, "rev-vdW-DF2": 2.55, "RPBE": 2.16, "ωB97M-V": 2.72}, "agreement": "The slab's 4 methods with dispersion span 0.24 eV, or 9% of r²SCAN+rVV10's value.", "zero_point_term_to_add_eV": {"r²SCAN+rVV10": -0.08}}, {"quantity": "adsorption energy", "definition": "The energy of the adsorbed complex less that of the reactants apart. It's negative where the gas binds, before it reacts. Only places near the reacting sites were searched.", "eV": {"r²SCAN+rVV10": -0.32, "HSE06-D3(BJ)": -0.35, "rev-vdW-DF2": -0.25, "RPBE": -0.06, "ωB97M-V": -0.31}, "agreement": "The slab's 4 methods with dispersion agree on the sign, and span 0.10 eV, or 31% of r²SCAN+rVV10's value. RPBE, without dispersion, has the same sign as r²SCAN+rVV10.", "zero_point_term_to_add_eV": {"r²SCAN+rVV10": 0.14}}, {"quantity": "reaction energy", "definition": "The energy of the products apart less that of the reactants apart. It's negative where the step releases energy. The surface after was relaxed from this path's end, and may not be in its lowest form.", "eV": {"r²SCAN+rVV10": 2.46, "HSE06-D3(BJ)": 2.43, "rev-vdW-DF2": 2.31, "RPBE": 2.09, "ωB97M-V": 2.42}, "agreement": "The slab's 4 methods with dispersion agree on the sign, and span 0.15 eV, or 6% of r²SCAN+rVV10's value. RPBE, without dispersion, has the same sign as r²SCAN+rVV10.", "zero_point_term_to_add_eV": {"r²SCAN+rVV10": 0.05}}, {"quantity": "reaction energy to the lowest product found", "definition": "The same equation's energy, to the lowest product of a separate search over sites and conformers, which a learned potential proposed and DFT relaxed. No path to that product was calculated. This case's series take this value. In it Al1 is bonded to N5, N22 and N21; Al2 is bonded to H115, N22, N23 and N6; H115 is bonded to Al2.", "eV": {"r²SCAN+rVV10": 1.8, "HSE06-D3(BJ)": 1.77, "rev-vdW-DF2": 1.69, "RPBE": 1.48, "ωB97M-V": 1.75}, "agreement": "The slab's 4 methods with dispersion agree on the sign, and span 0.11 eV, or 6% of r²SCAN+rVV10's value. RPBE, without dispersion, has the same sign as r²SCAN+rVV10."}], "states": {"about": "All of these are r²SCAN+rVV10's, unless a key names another method. An atom's number is its place in the cell, and a bonded neighbour is any atom within about 1.3 times the sum of the covalent radii, which at a saddle can be a mere contact. Energies count from the surface before the step, with any arriving gas far away. Stiff vibrations are the harmonic ones above 1300 cm⁻¹, of the atoms around the reacting bonds alone. A slab's gap and edges are those of the whole thin slab at its k-points, surface states and underside included, so they aren't the material's own. Those points omit Γ, so they can overstate even the slab's gap, and serve only to compare states. Where a molecule has no bound empty level, its LUMO is a state of its box. The dipole is the whole cell's, and is positive where its positive end is on top.", "in_order": [{"state": "the surface before the step", "is": "a minimum", "lengths_Å": {"Al2–Cl114": 2.14}, "stiff_vibrations_per_cm": [3433], "bonded_neighbours_Å": {"Al2": "N22 1.88, N23 1.88, N6 1.91, Cl114 2.14", "Cl114": "Al2 2.14"}, "bader_charges_e": {"Al2": 2.5, "Cl114": -0.85}, "gap_eV": {"r²SCAN+rVV10": 3.34, "HSE06-D3(BJ)": 4.09}, "band_edges_from_the_vacuum_eV": {"r²SCAN+rVV10": {"highest_filled": -6.08, "lowest_empty": -2.74}, "HSE06-D3(BJ)": {"highest_filled": -6.59, "lowest_empty": -2.5}}, "dipole_e_Å": 0.69}, {"state": "the arriving gas", "is": "a molecule of H₂", "lengths_Å": {"H115–H116": 0.74}, "stiff_vibrations_per_cm": [4431], "bonded_neighbours_Å": {"H115": "H116 0.74", "H116": "H115 0.74"}, "bader_charges_e": {"H115": 0.0, "H116": 0.0}, "homo_lumo_gap_eV": {"r²SCAN+rVV10": 10.91, "HSE06-D3(BJ)": 11.48}}, {"state": "the adsorbed complex", "is": "a minimum off the path, the lowest that was found with the gas whole, which may lie at another site", "energy_eV": -0.32, "lengths_Å": {"H115–H116": 0.77, "H115–Al3": 2.04, "H116–Al3": 2.09}, "stiff_vibrations_per_cm": [3435, 3958], "bonded_neighbours_Å": {"Al3": "N7 1.78, N23 1.84, N24 1.85", "H115": "H116 0.77", "H116": "H115 0.77"}, "bader_charges_e": {"Al3": 2.47, "H115": -0.1, "H116": 0.06, "sum over the atoms from the gas": -0.04}, "gap_eV": {"r²SCAN+rVV10": 3.37, "HSE06-D3(BJ)": 4.11}, "dipole_e_Å": 0.79}, {"state": "the path's start", "is": "a minimum", "energy_eV": -0.28, "lengths_Å": {"H116–Cl114": 5.74, "H115–H116": 0.77, "H115–Al2": 5.09, "Al2–Cl114": 2.15}}, {"state": "the path's end", "is": "no minimum, but the point to which the atoms were dragged", "energy_eV": 2.19, "lengths_Å": {"H116–Cl114": 1.28, "H115–H116": 2.69, "H115–Al2": 3.52, "Al2–Cl114": 4.15}, "other_bonds_since_the_reactants": "Al3–H115 formed"}, {"state": "the surface after the step", "is": "a minimum", "lengths_Å": {"H115–Al2": 3.54}, "stiff_vibrations_per_cm": [1807, 3462], "bonded_neighbours_Å": {"Al2": "N23 1.78, N22 1.81, N6 1.85", "H115": "Al3 1.60"}, "bader_charges_e": {"Al2": 2.45, "H115": -0.78}, "gap_eV": {"r²SCAN+rVV10": 2.71, "HSE06-D3(BJ)": 3.42}, "band_edges_from_the_vacuum_eV": {"r²SCAN+rVV10": {"highest_filled": -5.35, "lowest_empty": -2.65}, "HSE06-D3(BJ)": {"highest_filled": -5.83, "lowest_empty": -2.4}}, "dipole_e_Å": 0.88, "other_bonds_since_the_reactants": "Al3–H115 formed"}, {"state": "the leaving gas", "is": "a molecule of HCl", "lengths_Å": {"H116–Cl114": 1.28}, "stiff_vibrations_per_cm": [2972], "bonded_neighbours_Å": {"Cl114": "H116 1.28", "H116": "Cl114 1.28"}, "bader_charges_e": {"Cl114": -0.29, "H116": 0.29}, "homo_lumo_gap_eV": {"r²SCAN+rVV10": 7.77, "HSE06-D3(BJ)": 8.29}}]}, "structures": {"about": "Positions in Å of the reacting groups and the atoms that hold them, with the vacuum along +z. The slab is periodic in its plane, so two bonded atoms may be printed a cell apart. The minima and saddles are r²SCAN+rVV10's.", "the path's start": "Al2 4.66 2.43 13.80; Al3 7.74 2.58 13.55; N6 4.66 4.34 13.71; N22 3.12 1.87 12.88; N23 6.19 1.87 12.88; Cl114 4.67 2.06 15.91; H115 7.77 6.19 15.25; H116 7.76 6.89 15.56", "the surface after the step": "Al2 4.69 2.45 13.51; Al3 7.77 2.56 13.89; N6 4.66 4.29 13.76; N22 3.09 1.87 12.87; N23 6.25 1.87 12.86; H115 7.65 2.00 15.39"}, "notes_on_the_results": {"doubts": ["This path's product lies 0.7 eV above the lowest that was found in r²SCAN+rVV10, so the rise to it is this path's alone, and the step's may be far lower."]}, "run_times": ["relaxations with the learned potential PET-MAD and D3(BJ) (114 atoms): 36 s on 8 vCPUs (Intel Xeon).", "search for the step's paths with the learned potential PET-MAD and D3(BJ), 2 runs (116 atoms): 1,424 to 2,761 s each on 16 vCPUs (AMD EPYC).", "r²SCAN+rVV10 relaxation in our DFT code, with the learned potential PET-MAD choosing the steps, 7 runs (114 to 116 atoms): 34 to 67 s each on 16 vCPUs (AMD EPYC, Intel Xeon).", "r²SCAN+rVV10 single point in our DFT code, with a search for lower electronic states, 9 runs (114 to 116 atoms): 56 to 263 s each on 16 vCPUs (AMD EPYC, AMD EPYC 9755, Intel Xeon, Intel Xeon 6975P-C).", "r²SCAN+rVV10 relaxation of a molecule in our DFT code, with the learned potential PET-MAD choosing the steps, 2 runs (2 atoms): 15 to 24 s each on 8 vCPUs (AMD EPYC, Intel Xeon).", "r²SCAN+rVV10 single point of a molecule in our DFT code, with a search for lower electronic states, 2 runs (2 atoms): 15 to 18 s each on 8 vCPUs (AMD EPYC, AMD EPYC 9755).", "r²SCAN+rVV10 search for saddles and their ends in our DFT code, with the learned potential PET-MAD choosing the steps (116 atoms): 1,240 s on 16 vCPUs (AMD EPYC).", "search for the lowest product with the learned potential PET-MAD and D3(BJ), 2 runs (116 atoms): 160 to 171 s each on 16 vCPUs (AMD EPYC, Intel Xeon).", "rev-vdW-DF2 single point in our DFT code, with a search for lower electronic states, 3 runs (114 atoms): 42 to 71 s each on 16 vCPUs (AMD EPYC, Intel Xeon).", "RPBE single point in our DFT code, with a search for lower electronic states, 3 runs (114 atoms): 33 to 77 s each on 16 vCPUs (AMD EPYC, Intel Xeon).", "HSE06-D3(BJ) single point in our DFT code, with a search for lower electronic states, 2 runs (114 atoms): 16 to 20 s each on one H100.", "ωB97M-V single point in our DFT code, with a search for lower electronic states, 3 runs (114 atoms): 36 to 43 s each on one H100.", "rev-vdW-DF2 single point of a molecule in our DFT code, with a search for lower electronic states, 2 runs (2 atoms): 9 to 22 s each on 8 vCPUs (AMD EPYC, Intel Xeon).", "RPBE single point of a molecule in our DFT code, with a search for lower electronic states, 2 runs (2 atoms): 5 to 6 s each on 8 vCPUs (AMD EPYC, AMD EPYC 9755).", "HSE06-D3(BJ) single point of a molecule in our DFT code, with a search for lower electronic states, 2 runs (2 atoms): 9 to 12 s each on 8 vCPUs (AMD EPYC, AMD EPYC 9755).", "ωB97M-V single point of a molecule in our DFT code, with a search for lower electronic states, 2 runs (2 atoms): 22 to 63 s each on 8 vCPUs (AMD EPYC, Intel Xeon).", "HSE06-D3(BJ) single point in our DFT code, with a search for lower electronic states (114 atoms): 279 s on 16 vCPUs (AMD EPYC).", "rev-vdW-DF2 single points on 2 structures in our DFT code, with a search for lower electronic states (116 atoms): 139 s on 16 vCPUs (AMD EPYC 9755).", "RPBE single points on 2 structures in our DFT code, with a search for lower electronic states (116 atoms): 96 s on 16 vCPUs (Intel Xeon 6975P-C).", "HSE06-D3(BJ) single points on 2 structures in our DFT code, with a search for lower electronic states (116 atoms): 31 s on one H100.", "ωB97M-V single points on 2 structures in our DFT code, with a search for lower electronic states (116 atoms): 83 s on one H100.", "r²SCAN+rVV10 force constants by finite differences in our DFT code, 3 runs (114 to 116 atoms): 471 to 492 s each on 16 vCPUs (AMD EPYC 9755, Intel Xeon 6975P-C).", "r²SCAN+rVV10 force constants by finite differences in our DFT code, 2 runs (2 atoms): 22 to 45 s each on 8 vCPUs (AMD EPYC, Intel Xeon)."]}